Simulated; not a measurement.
{"material": "amorphous Fe₅₀Ni₃₃P₁₇", "nominal_atomic_percent": {"Fe": 50.0, "Ni": 33.0, "P": 17.0}, "how_its_cells_were_made": "The learned potential PET-OMat-S 1.0 cooled 4 melts of about 100 atoms (starting temperature 1700 K) at 18 to 19 K/ps, with its pressure corrected to DFT's, to 45% of their starting temperature, and then to 300 K in a few ps. VASP, in r²SCAN at one k-point, with collinear spin from a ferromagnetic start, then relaxed each glass's atoms and volume at 0 K. So fast a quench leaves more disorder than a real glass has, and the composition may really crystallise or unmix.", "cell": "Number 3 of 4. One cell's values scatter about the glass's.", "atoms_in_the_cell": {"Fe": 48, "Ni": 32, "P": 16}, "structure": {"method": "A learned potential's quench, relaxed in r²SCAN by VASP.", "cubic_cell_side_angstrom": 10.324, "positions_angstrom": {"Fe": [[2.72, 2.76, 3.04], [8.23, 8.03, 6.55], [6.94, 3.63, 7.62], [7.26, 5.58, 5.92], [0.64, 0.81, 3.8], [1.95, 1.8, 5.82], [9.26, 9.71, 5.08], [0.49, 6.44, 8.16], [0.72, 8.42, 3.53], [2.91, 6.07, 7.0], [7.6, 9.79, 0.16], [7.81, 10.18, 8.05], [1.71, 0.9, 9.93], [3.63, 6.87, 0.7], [10.26, 3.12, 10.29], [2.63, 0.25, 7.84], [3.08, 3.21, 7.55], [6.99, 3.6, 2.38], [9.25, 0.03, 2.23], [2.73, 4.47, 4.92], [0.85, 2.19, 8.06], [3.5, 5.25, 9.23], [4.98, 2.92, 0.92], [9.54, 4.26, 8.28], [4.4, 8.64, 4.63], [7.54, 4.01, 9.96], [8.08, 6.08, 8.16], [5.26, 9.45, 2.49], [3.42, 9.22, 10.3], [6.23, 9.46, 6.32], [5.86, 5.75, 8.85], [5.61, 7.05, 6.75], [0.99, 4.27, 6.54], [0.96, 4.2, 2.44], [7.48, 6.04, 1.83], [8.81, 3.55, 6.03], [8.79, 4.56, 3.81], [1.31, 9.93, 1.62], [6.49, 3.35, 4.97], [8.74, 2.03, 8.33], [10.3, 10.08, 7.36], [5.27, 1.72, 7.2], [2.52, 3.09, 0.17], [6.7, 7.84, 4.51], [4.67, 4.32, 3.24], [10.19, 6.46, 2.28], [3.12, 0.34, 3.68], [3.8, 8.58, 7.01]], "Ni": [[1.86, 9.57, 5.54], [1.42, 5.56, 0.41], [9.34, 5.99, 10.23], [8.36, 1.7, 4.17], [4.88, 4.49, 6.68], [7.42, 1.44, 6.34], [5.19, 6.94, 2.65], [3.58, 0.95, 1.44], [8.89, 7.08, 4.22], [9.77, 8.4, 0.9], [4.58, 6.12, 4.87], [5.75, 0.74, 4.54], [1.1, 8.88, 9.43], [2.5, 7.27, 4.94], [7.66, 8.37, 2.26], [4.16, 2.52, 5.16], [5.5, 5.2, 0.81], [2.52, 6.08, 2.87], [9.41, 2.5, 2.26], [0.25, 7.77, 5.89], [5.07, 3.5, 9.0], [9.77, 0.3, 9.79], [0.66, 5.69, 4.48], [0.41, 3.15, 4.48], [6.83, 1.17, 2.02], [5.28, 9.91, 8.56], [6.76, 8.07, 8.58], [3.09, 8.42, 2.55], [6.53, 1.64, 9.55], [5.76, 7.96, 0.51], [9.2, 8.3, 8.81], [4.0, 1.43, 9.39]], "P": [[8.37, 1.7, 0.44], [4.95, 2.06, 3.06], [1.44, 4.39, 8.84], [7.44, 9.99, 3.71], [1.67, 8.26, 7.43], [5.37, 0.11, 0.39], [9.84, 1.55, 5.93], [6.54, 5.53, 3.81], [1.14, 1.85, 1.66], [9.13, 4.52, 1.47], [3.36, 4.7, 1.42], [3.94, 0.29, 5.9], [4.45, 7.57, 8.9], [7.84, 7.51, 0.09], [1.56, 7.71, 1.01], [9.55, 5.83, 6.18]]}}, "density": {"method": "The volume that VASP's r²SCAN gave after the learned potential's quench.", "known_error": "Against 31 measured amorphous metals it was 3% high on average, and its root-mean-square error in a change was 9%.", "g_per_cm3": 7.63}}